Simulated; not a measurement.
{"formula": "CsBeMnSe3", "space_group": "Cmcm", "property": "orbital make-up of the electronic states", "method": {"name": "r²SCAN+rVV10, with Löwdin's projections of the states", "program": "our DFT code", "known_error": "In our tests on 61 crystals, our DFT code and VASP agreed within 0.05 eV on a centre and 1 point on a share nine times in ten, but another choice of orbitals often changes a share by 10 to 60% of itself, and typically moves a centre by 0.1 eV, or by 0.3 for an early metal's d and 0.7 for a metal's p."}, "notes": ["Our DFT code projects the states on free atoms' orbitals, made orthogonal by Löwdin's method, and our own script averages over energy, so counts and shares are approximate.", "A shell's centre is the mean energy of the middle 80% of its filled states, over all its element's atoms, and its marks are the means around their 10% and 90% points. Its count includes its share of the bonds, so a formally empty shell has one too.", "Energies are from the Fermi level, and states are counted down to −12 eV, or −17 for Cs 5p and Se 4p. A shell may have gaps between its marks, so its centre is a mean and needn't be a level. Weight in a distant band can pull a mark far out, and the centre too.", "Densities of states are of both spins, and are converged to about 5%, except beside narrow peaks and in dips. Those at the Fermi level are averaged over about 0.1 eV, so beside a steep edge they take in its tail.", "The empty d shell of Cs isn't projected on, though those of Ca, Sr and Ba are. So the other atoms' figures take in part of that weight, and can read up to about a fifth higher than they would beside one of those three.", "The rest of the states lies in shells that aren't named, such as most elements' outer s, or in no orbital, as between the atoms. Most metals' empty p shells aren't projected on, so their neighbours' counts and shares take in part of that weight.", "These states are calculated without spin–orbit coupling, which would split Cs 5p and Se 4p.", "The remaining notes are on the crystal's structure and ground state.", "Without a U, r²SCAN+rVV10 can turn an insulating sulfide or selenide with moments into a metal, as r²SCAN did GaV₄S₈ in our tests, though most such metals had no gap in HSE06 either.", "r²SCAN+rVV10 can give a metal moments that are too large, or that the real one lacks, and can choose the wrong order."], "caution": "The crystal's structure or ground state is in some doubt; see the notes after the results.", "structure": {"cell": {"a": 3.746, "b": 15.764, "c": 10.144}, "sites": [["Cs", "4c", 0, 0.2626, 0.25], ["Be", "4c", 0, 0.5367, 0.25], ["Mn", "4a", 0, 0, 0], ["Se", "4c", 0, 0.954, 0.25], ["Se", "8f", 0, 0.3936, 0.5588]], "relaxed_in": "r²SCAN+rVV10", "starting_structure": "a calculated one from the Open Quantum Materials Database"}, "values": {"filled_shells": {"Cs 5p": {"electrons_per_atom": 6.0, "centre_eV": -8.96, "lower_mark_eV": -9.6, "upper_mark_eV": -8.5}, "Mn 3d": {"electrons_per_atom": 5.3, "centre_eV": -3.5, "lower_mark_eV": -4.7, "upper_mark_eV": -1.8}, "Se 4p": {"electrons_per_atom": 4.7, "centre_eV": -2.86, "lower_mark_eV": -5.0, "upper_mark_eV": -1.1}}, "states_at_the_fermi_level_per_eV_per_atom": 0.36, "mean_states_per_eV_per_atom_in_ranges_from_the_fermi_level": {"−1.5 to 0 eV": 0.34, "−0.3 to 0 eV": 0.29, "0 to 0.3 eV": 0.27, "0 to 1.5 eV": 0.13}, "shares_at_the_fermi_level_percent": {"Se 4p": 67, "Mn 3d": 26, "the rest": 7}, "states_at_the_fermi_level_per_eV_per_atom_of_its_element": {"Mn 3d": 0.56, "Se 4p": 0.48}}, "ground_state": {"method": "r²SCAN+rVV10", "program": "our DFT code", "energy_above_hull_meV_per_atom": 35, "magnetic_order": "ferromagnetic", "kind_of_order_is_decided_in_this_method": false}, "notes_on_the_results": {"notes": ["Within 1.5 eV of the Fermi level the density of states, per eV and atom and averaged over about 0.1 eV, is highest (0.67) at −1.15 eV. Unaveraged, it is under 0.002, as in a gap or a very light band, from about +0.92 to +1.32 eV.", "The remaining notes are on the crystal's structure and ground state.", "The magnetic order is undecided, since the lowest states are too close to rank with confidence."]}, "run_times": {"this_property": ["Our DFT code, r²SCAN+rVV10 single point with density of states (12 atoms, 400 k-points, 2,268-point k-mesh for the density of states, spin-polarised): 4.5 min on 16 vCPUs (Intel Xeon)."]}}